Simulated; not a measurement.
{"step": "AlH(acac)* → Al(acac)* + H*", "abbreviations": {"acac": "acetylacetonate, C5H7O2"}, "face": "CoAl(110)", "about": "Part of a network of reactions for the thermal atomic layer deposition of CoAl on itself. The slab was cut from the crystal at rev-vdW-DF2's lattice (a = 2.839 Å), and is 6.2 Å thick, with its lowest 50% of atoms held and Al and Co outermost. It's the face that NiAl and RhAl have lowest in rev-vdW-DF2, and its surface energy is 5% above that of CoAl's own lowest, (210), at the middle of the film's range of chemical potentials. In rev-vdW-DF2's tests of this slab with Cl, CO and an adatom, a finer k-mesh than the energies' moved an energy of adsorption by up to 0.02 eV (0.8%), a wider cell (where the site was the same) by 0.006 eV (0.3%), and more held layers by 0.04 eV (1.9%), where the percentages are of those energies' mean size. The clean slab has no moment in rev-vdW-DF2, but r²SCAN+rVV10 has a magnetic state that is 41 meV an atom lower, which isn't used.", "method": "Plane-wave PAW DFT in our DFT code. rev-vdW-DF2 made the structures and vibrations, from starts that learned potentials proposed, and r²SCAN+rVV10, optB88-vdW and RPBE are single points on those structures. optB88-vdW is close kin to rev-vdW-DF2, so their agreement shows little, and RPBE has no dispersion, so it binds large fragments too weakly. A star marks what is adsorbed. Each fragment is alone in its cell on a clean face, where a film that grows is crowded and rough. Energies are electronic, with no zero-point energy unless they say so. The slab is Al32Co32, with its lowest 32 atoms held, in a cell of 0.91 nm² by 25 Å, with a dipole correction. Its k-mesh is 2×2 shifted for structures and 3×3 shifted for energies, which are extrapolated from a Gaussian smearing of 0.2 eV. Each energy had a search for lower electronic states. rev-vdW-DF2's also tested for a magnet, and the other methods have spin only where it found one. Wavenumbers are with the slab held still, so by the reduced mass the stretch of a bond to one of its atoms is too low, by up to about half where that atom is much the lighter. Reactants and products are each at their lowest found, and apart, from runs that aren't among those timed here. Atoms count as bonded within 1.22 times the sum of their covalent radii plus 0.1 Å, and hollows of different stacking aren't told apart.", "search": "The learned potential PET-MAD began 18 scans and 40 guesses with the bonds half made, and refined the lowest, which it also tried at 24 other places. Another learned potential climbed from 32 copies of the lowest tops. DFT tried 3 of the lowest paths, and a lower one may exist. Moves between sites and conformers are taken to be faster than the step. One calculator jumped between all these structures, which is the likely cause of any warning on its trajectory's energy.", "known_errors": ["Against 15 barriers of small molecules on Ru, Rh, Ir and NiAl, derived from measurements (three are those of functionals that match molecular beams, one of them RPBE), the mean absolute error was 0.41 eV (46% of the mean size) in rev-vdW-DF2, 0.50 (55%) in r²SCAN+rVV10, 0.35 (39%) in optB88-vdW and 0.16 (18%) in RPBE. On average rev-vdW-DF2 put the 7 from the gas 0.56 eV (77%) too low, the 5 splittings on the surface 0.29 eV (31%) too low and the 3 recombinations 0.28 eV (22%) too high. In rev-vdW-DF2, 29 differences between them of over 0.2 eV (0.87 on average) were 58% off, and 86% had the right sign. So rev-vdW-DF2 missed our pass mark (0.2 eV and 25%, with differences under 50% off and 85% right in sign). RPBE met it. Trends between faces are barely tested. No measured case had a halogen, a precursor or a large ligand, or was on Mo or a silicide.", "In all 26 whole reactions that were checked against tabulated enthalpies (of metal halides, carbonyls and RuO₄), all four methods put the way from the gaseous precursor to the film too far uphill, by a mean 1.6 to 1.9 eV a molecule (47% to 57% of the mean size). Their spread doesn't show this error, and how it's shared among the steps is unknown.", "A random 162 steps were searched again on PET-MAD alone, about three times as hard and from another seed. In rev-vdW-DF2 its top was over 0.1 eV lower (about 14% of a typical barrier) in 24, and that much higher in 11. Only 10 of the lower ones were converged saddles that lead to the products, and those were at most 0.5 eV lower.", "As a test of the program alone, VASP made r²SCAN+rVV10 single points on the same structures for 1099 steps of smaller fragments without spin. Its barriers differed from our DFT code's by a mean 0.004 eV (0.6% of their mean size), and by at most 0.03."], "outcome": "The top is a saddle that was converged on DFT's forces, with a negative curvature along its mode. DFT relaxations from its two sides gave the structures before and after it. Those could stop at 0.05 eV/Å, so either may be a shelf and no true minimum.", "top_above_the_reactants_eV": {"rev-vdW-DF2": 0.02, "r²SCAN+rVV10": 0.04, "optB88-vdW": 0.03, "RPBE": 0.05, "range": "0.03 eV, of values near zero (0.02 eV without RPBE)"}, "reaction_energy_eV": {"rev-vdW-DF2": -0.08, "r²SCAN+rVV10": -0.04, "optB88-vdW": -0.06, "RPBE": -0.09, "range": "0.05 eV, of values near zero (0.04 eV without RPBE)", "signs": "agree"}, "rates": {"about": "By transition-state theory, at kT/h over the highest in free energy of the top and the two sides, with no tunnelling, diffusion or count of equivalent paths. Where two fragments meet, a constant is per site, and is to be multiplied by both coverages. The adsorbate's atoms vibrate harmonically on a rigid slab, with imaginary modes and those under 50 cm⁻¹ raised to that, which understates the entropy of what is loosely bound.", "°C": [200, 300, 400], "forward": "In every method its free energy only falls, so it's at the theory's ceiling of kT/h, about 1e13 per s.", "backward": {"rev-vdW-DF2_zero_point_change_to_the_top_eV": -0.03, "rev-vdW-DF2_prefactor_over_the_top_at_300_°C_per_s": "1.1e+13", "log10_rate_constant_per_s": {"rev-vdW-DF2": [11.9, 12.1, 12.3], "r²SCAN+rVV10": [12.3, 12.5, 12.6], "optB88-vdW": [12.1, 12.3, 12.5], "RPBE": [11.8, 12.1, 12.3], "range": [0.5, 0.4, 0.3], "range_without_RPBE": [0.4, 0.4, 0.3]}}}, "in_rev-vdW-DF2": {"apart": {"AlH(acac)*": "Al to 2 Al and 2 Co; H to 1 Co", "Al(acac)*": "Al to 2 Al and 2 Co", "H*": "H to 2 Co"}, "along_the_path": {"before": {"eV_against_the_top_on_the_structures_mesh": -0.02, "parting_Al1–H16_Å": 2.01, "bonded": "Al to 2 Al and 2 Co; H to 1 Co"}, "top": {"eV_against_the_top_on_the_structures_mesh": 0.0, "parting_Al1–H16_Å": 2.33, "bonded": "Al to 2 Al and 2 Co; H to 1 Co"}, "after": {"eV_against_the_top_on_the_structures_mesh": -0.12, "parting_Al1–H16_Å": 3.02, "bonded": "Al to 2 Al and 2 Co; H to 2 Co"}}, "at_the_top": {"bonds_to_the_slab_Å": {"Al1–Co(s)": [2.34, 2.41], "Al1–Al(s)": [2.8, 2.8], "H16–Co(s)": [1.54]}, "own_bonds_Å": {"C2–C6": 1.49, "Al1–O7": 1.84, "C6–O7": 1.3, "C6–C8": 1.4, "C8–C10": 1.4, "C10–C11": 1.49, "Al1–O15": 1.84, "C10–O15": 1.3}, "bader_charge_e": 0.72, "bader_charges_e": {"Al1": 1.95, "C2": 0.01, "C6": 0.73, "O7": -1.31, "C8": -0.05, "C10": 0.73, "C11": 0.01, "O15": -1.31}, "work_function_eV": {"clean": 5.0, "with_it": 3.43}, "d_band_centre_of_the_bonded_atoms_when_clean_eV": -0.72, "largest_move_of_a_slab_atom_Å": 0.12, "wavenumbers_cm-1": "352i 25 33 46 82 100 124 138 154 162 173 183 226 266 367 389 410 531 537 600 642 688 787 932 937 1002 1007 1014 1016 1170 1282 1340 1346 1359 1411 1413 1427 1429 1518 1520 1739 2924 2926 2994 2996 3051 3052 3114", "structure_Å": "Al1 0.00 0.00 1.79; C2 3.08 0.02 4.46; H3 3.81 0.17 3.65; H4 3.13 -1.04 4.74; H5 3.35 0.66 5.32; C6 1.72 0.34 3.92; O7 1.28 -0.48 3.02; C8 0.99 1.46 4.35; H9 1.44 2.11 5.10; C10 -0.31 1.74 3.91; C11 -1.08 2.91 4.43; H12 -0.60 3.39 5.29; H13 -2.10 2.59 4.70; H14 -1.20 3.64 3.61; O15 -0.91 1.04 3.01; H16 1.27 1.87 1.21; Al(s) -1.68 1.21 -0.09; Al(s) 1.71 -1.18 -0.09; Co(s) 0.86 1.21 -0.11; Co(s) -0.78 -1.10 -0.12"}}, "run_times": ["a search for a fragment's poses with the learned potential PET-MAD (80 atoms): 1,042 s on 16 vCPUs (AMD EPYC).", "a search for a step's saddles with the learned potential PET-MAD (80 atoms): 763 s on 16 vCPUs (AMD EPYC).", "rev-vdW-DF2 search for a saddle and its ends in our DFT code, with the learned potential PET-MAD choosing the steps, 2 runs (80 atoms): 186 to 351 s each on 16 vCPUs (AMD EPYC).", "rev-vdW-DF2 relaxation of a slab in our DFT code (64 atoms): 17 s on 16 vCPUs (AMD EPYC).", "rev-vdW-DF2 single point on a slab in our DFT code, with a search for lower electronic states, 3 runs (64 to 80 atoms): 11 to 469 s each on 16 vCPUs (AMD EPYC, Intel Xeon).", "r²SCAN+rVV10 single point on a slab in our DFT code, with a search for lower electronic states, 2 runs (64 to 80 atoms): 66 to 95 s each on 16 vCPUs (AMD EPYC).", "optB88-vdW single point on a slab in our DFT code, with a search for lower electronic states, 2 runs (64 to 80 atoms): 23 to 92 s each on 16 vCPUs (AMD EPYC, Intel Xeon).", "RPBE single point on a slab in our DFT code, with a search for lower electronic states, 2 runs (64 to 80 atoms): 18 to 60 s each on 16 vCPUs (AMD EPYC, Intel Xeon).", "searches for saddles and their ends with a learned potential, and not DFT (80 atoms): 16 s on one shared H100.", "rev-vdW-DF2 force constants of an adsorbate by finite differences in our DFT code, 3 runs (80 atoms): 333 to 684 s each on 16 vCPUs (AMD EPYC, Intel Xeon)."]}